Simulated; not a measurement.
{"material": "amorphous La₅₇Si₃₁Al₆Y₆ oxynitride with 29% N", "family": "amorphous high-κ oxides", "design": {"base": "La", "second": "Y", "second_percent": 6, "third": "Si", "third_percent": 31, "fourth": "Al", "fourth_percent": 6, "nitrogen": 29}, "nominal_atomic_percent": {"Al": 2.45, "La": 23.31, "N": 17.14, "O": 41.97, "Si": 12.68, "Y": 2.45}, "method": "One cell of this glass, which learned potentials quenched from the melt and DFT then relaxed. One cell's values scatter about the glass's. Springs kept the hot anions from pairing. So fast a quench leaves more disorder than a real glass has, and the composition may really crystallise or unmix. VASP then calculated the cells in r²SCAN+rVV10 at one k-point, without spin. A cell counts as relaxed if no force is over 0.15 eV/Å. A learned potential proposes how the ions follow a strain or a field, and directions in which it slides are pinned. That can leave one cell's modulus a fifth too high. The moduli are Voigt's averages, an upper bound. Neighbours are counted within 1.32 times the cation's usual distance to its three nearest anions, and their means are over the cations. The mean bond length averages each kind of bond's median. The formation energy is from the elements' crystals and molecules, whose runs had their own cutoff and k-meshes, with no correction. The electrons' responses are plain r²SCAN's. The spectrum is of independent electrons on a finer mesh, with the empty bands raised by HSE06's shift. Tauc's line is fitted where α is 30,000 to 200,000 per cm, and no gap is given where it ends well below the cells' lowest transitions. The index is at 633 nm, from ε∞ in a finite field, with that spectrum's dispersion.", "check_against_measurements": {"summary": "Against measurements on dense films and bulk glasses of oxides and oxynitrides, this method's mean error, and its root-mean-square error in a change, were: density 1% low and 5% (45 cases); Young's modulus 18% low and 21% (29 cases); index 1% high and 3% (34 cases); dielectric constant κ 3% low and 37% (76 cases); Tauc gap 13% low and 23% (31 cases, and 1 with no value). Over amorphous materials of all sorts, they were 1% high and 2% for 50 bond lengths, and 1% high and 13% for 53 coordination numbers. No formation energy or thermal conductivity was compared.", "properties": {"density": {"bar": "met", "least_change_taken_as_resolved": "12%"}, "Young's modulus": {"bar": "missed, with an error in a change of 21% (23% among films), against a bar of 11% and 64% for predicting no change", "least_change_taken_as_resolved": "26%"}, "refractive index": {"bar": "missed, with an error in a change of 4.1% among films, against a bar of 3.5% and 19% for predicting no change", "least_change_taken_as_resolved": "7%"}, "dielectric constant κ": {"bar": "missed, with an error in a change of 37% (45% among films), against a bar of 15% and 90% for predicting no change", "least_change_taken_as_resolved": "57%"}, "Tauc gap": {"bar": "missed, with an error in a change of 23%, against a bar of 9% and 39% for predicting no change", "least_change_taken_as_resolved": "26%"}, "mean bond length": {"bar": "missed, with an error in a change of 2.7% among films, against a bar of 2% and 22% for predicting no change", "least_change_taken_as_resolved": "4%"}, "mean coordination number": {"bar": "missed, with an error in a change of 13% (15% among films), against a bar of 10% and 69% for predicting no change", "least_change_taken_as_resolved": "17%"}}}, "known_limit": "In the comparison with measurements, five of nine films with much La or Zr had a calculated κ of 1.6 to 1.8 times the measured one, though two of LaLuO₃ had a third too little. So a rise in κ that comes from adding either may not be real.", "atoms_in_the_cell": {"Al": 3, "La": 23, "N": 17, "O": 42, "Si": 12, "Y": 3}, "density_g_per_cm3": 5.26, "youngs_modulus_gpa": 97.751, "mean_coordination": 5.756, "mean_bond_length_angstrom": 2.311, "formation_energy_ev_per_atom": -2.901, "static_dielectric_constant": 21.685, "refractive_index": 2.088, "tauc_gap_ev": 3.585, "bulk_modulus_gpa": 92.929, "shear_modulus_gpa": 36.896, "electronic_dielectric_constant": 4.184, "hse06_gap_between_levels_at_gamma_ev": 3.435, "failures": [], "structure_from_the_learned_potential": {"cubic_cell_side_angstrom": 11.501, "positions_angstrom": {"Al": [[1.91, 2.85, 0.431], [6.67, 3.199, 3.872], [8.227, 7.814, 8.231]], "La": [[7.629, 0.78, 1.261], [5.921, 2.983, 6.971], [3.491, 4.6, 3.101], [7.012, 6.136, 4.61], [1.701, 8.005, 2.465], [9.552, 2.089, 4.499], [7.43, 9.679, 5.586], [11.432, 10.942, 7.167], [10.326, 7.855, 4.59], [6.318, 11.118, 8.581], [10.043, 4.813, 1.869], [1.228, 0.508, 3.41], [4.882, 9.805, 0.034], [1.612, 11.085, 11.378], [2.17, 8.575, 9.266], [11.274, 2.644, 9.648], [1.19, 2.999, 6.122], [2.983, 0.768, 8.37], [9.461, 5.141, 7.215], [4.863, 6.499, 7.906], [4.244, 6.332, 0.05], [8.148, 7.612, 1.198], [9.486, 10.149, 10.252]], "N": [[5.89, 4.478, 2.8], [2.004, 5.329, 4.978], [1.571, 8.229, 4.967], [8.805, 6.641, 3.17], [10.145, 0.704, 2.47], [3.725, 0.007, 4.362], [9.28, 10.149, 4.196], [11.286, 3.644, 4.08], [9.138, 7.777, 9.916], [7.817, 5.163, 0.719], [8.493, 7.495, 6.352], [2.289, 1.88, 10.445], [7.92, 2.779, 2.592], [11.089, 6.518, 0.082], [2.029, 5.978, 10.07], [5.779, 8.005, 1.225], [2.233, 6.658, 7.488]], "O": [[9.543, 0.825, 8.792], [5.443, 2.15, 4.592], [0.126, 6.234, 3.157], [0.265, 10.06, 9.428], [4.016, 6.885, 2.83], [3.536, 10.597, 9.818], [10.955, 5.785, 5.686], [6.46, 2.869, 0.334], [2.493, 8.885, 0.265], [5.336, 10.109, 6.783], [2.127, 10.301, 7.228], [6.153, 8.297, 3.996], [5.464, 4.998, 6.327], [2.127, 5.991, 1.218], [5.158, 1.69, 8.904], [3.966, 7.378, 5.805], [0.846, 1.784, 1.422], [7.675, 3.708, 5.265], [7.257, 6.294, 8.533], [6.995, 10.927, 10.821], [9.087, 10.0, 1.347], [3.12, 11.433, 1.715], [0.049, 9.89, 2.541], [2.753, 2.437, 4.031], [9.711, 5.021, 9.653], [7.945, 3.059, 8.527], [3.61, 1.983, 6.38], [10.878, 0.404, 11.311], [0.693, 4.318, 8.13], [11.336, 6.729, 8.739], [4.517, 7.901, 9.892], [8.038, 9.615, 8.148], [0.796, 1.392, 7.93], [9.905, 2.652, 0.455], [5.18, 4.739, 9.868], [9.923, 2.668, 6.942], [0.171, 0.905, 5.32], [7.714, 1.0, 6.873], [0.705, 4.099, 0.101], [5.697, 11.327, 2.207], [4.041, 9.379, 2.95], [3.415, 3.542, 0.969]], "Si": [[9.979, 10.48, 2.678], [1.094, 5.717, 11.469], [10.738, 1.432, 1.072], [7.003, 3.934, 1.566], [2.338, 6.88, 5.761], [1.251, 5.811, 8.549], [10.297, 6.563, 10.072], [8.779, 1.842, 7.785], [0.375, 5.218, 4.419], [3.919, 1.613, 4.822], [4.241, 11.033, 2.827], [5.112, 8.084, 2.759]], "Y": [[3.467, 9.537, 5.641], [4.56, 2.826, 10.694], [7.488, 4.688, 10.091]]}}, "structure_relaxed_by_dft": {"cubic_cell_side_angstrom": 11.478, "positions_angstrom": {"Al": [[1.919, 2.866, 0.396], [6.686, 3.252, 3.915], [8.185, 7.762, 8.193]], "La": [[7.63, 0.806, 1.237], [5.911, 2.966, 6.981], [3.485, 4.593, 3.112], [6.872, 6.204, 4.641], [1.688, 7.992, 2.464], [9.511, 2.043, 4.509], [7.428, 9.742, 5.593], [11.42, 10.9, 7.14], [10.262, 7.83, 4.601], [6.291, 11.07, 8.603], [10.01, 4.781, 1.881], [1.238, 0.564, 3.382], [4.867, 9.744, 0.065], [1.599, 11.1, 11.359], [2.18, 8.558, 9.263], [11.227, 2.647, 9.604], [1.191, 2.992, 6.13], [2.992, 0.74, 8.356], [9.323, 5.078, 7.11], [4.824, 6.445, 7.882], [4.236, 6.268, 0.047], [8.122, 7.592, 1.209], [9.477, 10.095, 10.226]], "N": [[5.887, 4.506, 2.824], [1.987, 5.306, 4.961], [1.598, 8.197, 4.935], [8.715, 6.661, 3.207], [10.125, 0.74, 2.455], [3.757, 0.012, 4.35], [9.297, 10.184, 4.204], [11.227, 3.63, 4.083], [9.066, 7.703, 9.878], [7.807, 5.159, 0.713], [8.436, 7.499, 6.301], [2.293, 1.87, 10.403], [7.943, 2.831, 2.633], [11.045, 6.498, 0.072], [2.047, 5.974, 10.063], [5.768, 7.931, 1.247], [2.252, 6.634, 7.473]], "O": [[9.506, 0.736, 8.745], [5.468, 2.171, 4.605], [0.08, 6.222, 3.161], [0.281, 10.03, 9.431], [3.983, 6.9, 2.918], [3.609, 10.578, 9.813], [10.926, 5.777, 5.699], [6.452, 2.872, 0.374], [2.477, 8.897, 0.264], [5.312, 10.041, 6.825], [2.148, 10.24, 7.226], [6.063, 8.404, 4.027], [5.324, 4.925, 6.276], [2.103, 5.982, 1.237], [5.167, 1.679, 8.884], [3.985, 7.336, 5.797], [0.837, 1.804, 1.371], [7.68, 3.777, 5.324], [7.273, 6.179, 8.402], [6.993, 10.89, 10.831], [9.102, 9.982, 1.344], [3.143, 0.056, 1.677], [0.093, 9.931, 2.509], [2.766, 2.443, 4.035], [9.706, 4.966, 9.588], [7.928, 2.98, 8.517], [3.62, 1.971, 6.385], [10.822, 0.412, 11.27], [0.753, 4.285, 8.135], [11.336, 6.719, 8.727], [4.542, 7.848, 9.881], [8.004, 9.565, 8.145], [0.798, 1.373, 7.926], [9.846, 2.664, 0.437], [5.188, 4.693, 9.822], [9.936, 2.64, 6.954], [0.209, 0.893, 5.308], [7.734, 0.981, 6.759], [0.693, 4.091, 0.083], [5.72, 11.343, 2.196], [4.003, 9.41, 2.806], [3.415, 3.583, 0.937]], "Si": [[9.985, 10.496, 2.669], [1.082, 5.712, 11.445], [10.704, 1.453, 1.049], [6.994, 3.951, 1.598], [2.341, 6.849, 5.747], [1.269, 5.795, 8.54], [10.265, 6.522, 10.029], [8.769, 1.784, 7.748], [0.353, 5.202, 4.422], [3.942, 1.618, 4.821], [4.244, 11.069, 2.79], [5.07, 8.101, 2.763]], "Y": [[3.492, 9.499, 5.631], [4.575, 2.778, 10.68], [7.498, 4.646, 10.066]]}}, "run_times": ["melt and quench on the learned potential PET-MAD-S 1.6 (with VASP's single points, to correct its pressure), 6 runs (98 to 100 atoms): 3,580 to 7,644 s each on 4 vCPUs (AMD EPYC, Intel Xeon).", "r²SCAN+rVV10 relaxation in VASP, 6 runs (98 to 100 atoms): 480 to 1,465 s each on 16 vCPUs (AMD EPYC).", "r²SCAN response to a field in VASP, 4 runs (98 to 100 atoms): 3,317 to 4,827 s each on 16 vCPUs (AMD EPYC).", "r²SCAN+rVV10 force constants in VASP, 4 runs (98 to 100 atoms): 808 to 1,313 s each on 16 vCPUs (AMD EPYC, Intel Xeon).", "r²SCAN+rVV10 elastic constants in VASP, 6 runs (98 to 100 atoms): 1,027 to 2,717 s each on 16 vCPUs (AMD EPYC, Intel Xeon).", "HSE06 levels in VASP, 4 runs (98 to 100 atoms): 393 to 558 s each on 16 vCPUs (AMD EPYC, Intel Xeon).", "r²SCAN optical spectrum in VASP, 4 runs (98 to 100 atoms): 859 to 2,112 s each on 16 vCPUs (AMD EPYC, Intel Xeon)."]}